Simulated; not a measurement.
{"formula": "Y2ScCrS6", "space_group": "P2_1/c", "property": "surface energy and band edges", "of": {"face": "(0 0 1)", "terminations": ["half a plane of S, with ScCr at 0.59 Å beneath it as cut", "half a plane of S, with Y2S2 at 1.73 Å beneath it as cut"]}, "method": {"name": "r²SCAN on a slab", "program": "dft"}, "notes": ["The cut leaves half of one plane on each side, and a face that ends in a whole plane can have very different values.", "The slab's two sides differ, so its energy and stress are their means, and any pair of numbers is in the order of the terminations.", "The slab is bare and stoichiometric. A learned potential (PET-OMat) chose its cut.", "The remaining notes are on the crystal's structure and ground state.", "r²SCAN can choose the wrong magnetic order, or give one to a crystal that really has none."], "caution": "Some of these results are doubtful; see the notes after them.", "structure": {"cell": {"a": 6.299, "b": 6.89, "c": 11.112, "beta": 123.37}, "sites": [["Y", "4e", 0.2931, 0.1009, 0.7538], ["Sc", "2a", 0, 0, 0], ["Cr", "2d", 0.5, 0, 0.5], ["S", "4e", 0.1251, 0.0384, 0.2591], ["S", "4e", 0.2491, 0.6801, 0.0642], ["S", "4e", 0.3929, 0.1928, 0.0634]], "relaxed_in": "r²SCAN", "starting_structure": "a calculated one from the Alexandria database", "slab": {"atoms": 120, "thickness_A": 27.8, "surface_cell": {"a": 6.89, "b": 12.6, "gamma": 90.0}}}, "values": {"mean_surface_energy_J_per_m2": null, "ionisation_energy_eV": null, "electron_affinity_eV": null}, "ground_state": {"method": "r²SCAN", "program": "dft", "energy_above_hull_meV_per_atom": 18, "magnetic_order": "antiferromagnetic"}, "notes_on_the_results": {"notes": ["As cut, the slab has an electric field inside, from a polar cut or from charge that passes between its sides, and it wasn't relaxed. Another termination of this face needn't have one. Such a field tilts a slab's levels, and makes its energy depend on its thickness. So its figures are unreliable, and none is given as a value.", "The cut breaks 11.5 Y–S (2.76 to 3.34 Å), 4.6 Cr–S (2.41 to 2.44 Å) and 4.6 Sc–S (2.54 to 2.57 Å) bonds per nm², for the two new faces together.", "The remaining notes are on the crystal's structure and ground state.", "Without a U, the gap in r²SCAN of a compound with moments on an open d shell can be several times too narrow."], "on_the_method": {"known_error": "None applies, since it gives no value."}}, "run_times": {"this_property": ["The learned potential PET-OMat, first guess at the structure, which DFT may not use (40 atoms): 13 s on 4 vCPUs (AMD EPYC).", "The learned potential PET-OMat, screening and relaxations of candidate slabs, 5 runs: from 62 s (at most 96 atoms, 1 face) to 12 min (at most 200 atoms, 7 faces) on 16 vCPUs (AMD EPYC), summing to 22 min.", "r²SCAN relaxation in a fixed cell, 6 runs (spin-polarised, cell with vacuum): from 26 s (40 atoms, 6 k-points, 5 steps) to 3.4 min (120 atoms, 4 k-points, 5 steps) on 16 vCPUs, summing to 13 min.", "r²SCAN relaxation in a fixed cell, 2 runs (240 atoms, spin-polarised, cell with vacuum, 5 steps): 5.8 min (4 k-points) and 8.1 min (2 k-points) on 32 vCPUs.", "r²SCAN single point, 18 runs (spin-polarised): from 10 s (40 atoms, 18 k-points) to 7.6 min (160 atoms, 4 k-points, cell with vacuum) on 16 vCPUs, summing to 39 min.", "r²SCAN single point, 4 runs (spin-polarised, cell with vacuum): from 6.6 min (240 atoms, 4 k-points) to 17 min (120 atoms, 40 k-points) on 32 vCPUs (Intel Xeon), summing to 42 min.", "r²SCAN single point with band energies, 2 runs (240 atoms, 4 k-points, bands at 14 k-points, spin-polarised, cell with vacuum): 30 to 32 min each on 32 vCPUs (Intel Xeon).", "r²SCAN single point with band energies, 3 runs (spin-polarised): from 11 s (40 atoms, 12 k-points, bands at 1 k-point) to 5.4 min (80 atoms, 9 k-points, bands at 17 k-points, cell with vacuum) on 16 vCPUs, summing to 10 min.", "HSE06 single point with band energies (40 atoms, 12 k-points, bands at 3 k-points, spin-polarised): 3.5 min on 32 vCPUs (Intel Xeon).", "HSE06 single point, 3 runs (spin-polarised, cell with vacuum): from 3.3 min (40 atoms, 4 k-points) to 6.3 min (160 atoms, 1 k-point) on 16 vCPUs, summing to 14 min.", "HSE06 single point, out of memory (160 atoms, 2 k-points, spin-polarised, cell with vacuum): 13 s on 16 vCPUs (AMD EPYC).", "Together these used 91 vCPU-hours.", "These runs were for 6 cuts of its faces together."]}}